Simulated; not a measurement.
{"formula": "Pd12AuB4", "space_group": "Im-3", "property": "relaxed structure and formation energy", "method": {"name": "r²SCAN", "program": "dft", "known_error": "On alloys and other crystals with few anions or none in our tests, it missed measured formation enthalpies by 0.05 eV per atom and volumes by 1.5% on average. Its competing phases and elements may have used any of our builds. Put on one zero, their energies agreed within 0.13 meV per atom in nine of ten, but about one magnetic run in fifty ended in another state."}, "notes": ["A learned potential took the relaxation's first steps, and DFT finished it. No distortion of lower symmetry was looked for, except any that an order of spins or orbitals brings, so the crystal may be unstable against one.", "The values with spin–orbit coupling rest on a further run, with no atom moved. All the others leave it out.", "The hull is built from a list of measured and predicted phases of these elements, in the same method. Most of those were relaxed by a learned potential and then loosely by DFT, which in a few left the potential's cell as it was.", "In our tests the cohesive energies of 22 transition metals missed by 0.4 eV per atom on average, and a compound carries its elements' errors in proportion.", "The states at the Fermi level are averaged over about 0.1 eV.", "The formation energy is relative to fcc Pd (ferromagnetic in r²SCAN, unlike the real metal; the moments lower that metal by about 10 meV per Pd atom), fcc Au and α-rhombohedral B.", "Our list of phases has no other structure of this formula, so none was compared."], "structure": {"cell": {"a": 7.782}, "sites": [["Pd", "24g", 0, 0.1768, 0.3203], ["Au", "2a", 0, 0, 0], ["B", "8c", 0.25, 0.25, 0.25]], "relaxed_in": "r²SCAN", "before_relaxation": {"source": "a calculated one from the Alexandria database", "space_group": "Im-3", "cell": {"a": 7.851}, "sites": [["Pd", "24g", 0, 0.1769, 0.3202], ["Au", "2a", 0, 0, 0], ["B", "8c", 0.25, 0.25, 0.25]]}}, "values": {"formation_energy_eV_per_atom": -0.186, "energy_above_hull_meV_per_atom": 69, "cohesive_energy_eV_per_atom": 4.74, "band_gap_eV": 0.0, "states_at_fermi_level_per_eV_per_atom": 0.4, "unenhanced_sommerfeld_coefficient_mJ_per_K2_per_mol_of_atoms": 0.94, "density_g_per_cm3": 10.69, "volume_Å3_per_atom": 13.86, "magnetic_order": "none", "formation_energy_with_spin_orbit_eV_per_atom": -0.183, "band_gap_with_spin_orbit_eV": 0.0, "states_at_fermi_level_with_spin_orbit_per_eV_per_atom": 0.39, "dimensions_of_bonding": 3, "is_polar": false, "nearest_neighbours_Å": {"Pd–B": 2.1, "Pd–Au": 2.85}, "neighbours": {"Pd": "2 B at 2.10 Å (136° apart), 10 Pd at 2.75 to 3.06 Å and 1 Au at 2.85 Å", "Au": "12 Pd at 2.85 Å [icosahedron]", "B": "6 Pd at 2.10 Å [BPd₆ octahedron, angles 87 to 93°]"}, "lowest_mixture_of_other_formulas": [{"formula": "Pd3B", "space_group": "Pnma", "share_of_atoms": 0.471, "formation_energy_eV_per_atom": -0.266, "structure_is_from": "the Materials Project"}, {"formula": "Pd2B", "space_group": "Pnnm", "share_of_atoms": 0.265, "formation_energy_eV_per_atom": -0.277, "structure_is_from": "the Materials Project"}, {"formula": "Pd6Au2B", "space_group": "C2/m", "share_of_atoms": 0.265, "formation_energy_eV_per_atom": -0.213, "structure_is_from": "our own calculations"}], "energy_above_that_mixture_meV_per_atom": 69}, "notes_on_the_results": {"notes": ["No lower state came from starting with parallel spins."]}, "run_times": {"relaxation_and_ground_state": ["The learned potential PET-MAD, first guess at the structure, which DFT may not use (17 atoms): 10 s on 4 vCPUs (Intel Xeon).", "r²SCAN single point, 5 runs (17 atoms): from 15 s (6×6×6 k-mesh, light settings) to 33 s (6×6×6 k-mesh, spin-polarised, light settings) on 4 vCPUs (Intel Xeon), summing to 2.2 min.", "r²SCAN relaxation (17 atoms, 6×6×6 k-mesh, 5 steps): 9 s on 16 vCPUs (Intel Xeon).", "r²SCAN single point with band energies (17 atoms, 6×6×6 k-mesh, bands at 57 k-points): 19 s on 16 vCPUs (Intel Xeon).", "r²SCAN single point with density of states (17 atoms, 5×5×5 k-mesh, 10×10×10 k-mesh for the density of states): 11 s on 16 vCPUs (Intel Xeon).", "r²SCAN+SOC single point with density of states (17 atoms, 5×5×5 k-mesh, 10×10×10 k-mesh for the density of states): 30 s on 16 vCPUs (Intel Xeon).", "Together these used 28 vCPU-minutes."]}}